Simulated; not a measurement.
{"material": "amorphous SiO₂/largely crystalline HfO₂ with an oxide layer of 75% Sr and 25% Tc", "family": "dipole layers between amorphous silica and largely crystalline hafnia", "design": {"dopant": "Tc", "codopant": "Sr", "share": 75}, "added_cations_1e14_per_cm2": {"Sr": 5.44, "Tc": 1.81}, "method": "Learned potentials made this structure. NEP89 quenched the two films, and PET-MAD relaxed them, and then, with every mass set to 25 u, melted the middle of the stack at 5000 K, held it at 3200 K for 4.5 ps, cooled it to 1400 K in 9 ps and then to 100 K, and relaxed it. r²SCAN at 500 eV (PAW, Γ point, dipole correction) then relaxed it for up to 12 steps, towards 0.12 eV/Å. Atoms tagged 0 stayed where the potentials put them, and those tagged 2 moved as one body. The undoped stacks' and crystalline oxides' values were calculated beforehand in the DFT code, with the same PAW files. A threshold shift is the vacuum step of a blank, which is the same stack with a layer of HfO₂, less this stack's. In trials with Tc alone, no chain of bonds joined the silica to the hafnia in 8 of 11 cells. The shift of such a cell is that of two separate faces with the oxide between them, and not of a bonded gate stack.", "check_against_measurements": "This method missed its check: for six elements, differences between mean shifts were 0.32 V off, where 0.25 was allowed and predicting no change gives 0.44. That supports a large change's direction, and not its size. The other quantities are unchecked. Measured with Sr alone, in other stacks: the most negative of five caps of unknown dose (Kirsch et al., Applied Physics Letters, 2008), whose shifts were 0.25 to 0.6 V in size (Sivasubramani et al., VLSI Symposium 2007). No measured shift was compared for Tc.", "limits": "There is no silicon channel, gate metal or fixed charge, and the layer was put at the interface by hand. The potentials have no explicit long-range electrostatics. PET-MAD's energies favour large dipoles more than r²SCAN's do, so it probably exaggerates differences between layers. The slab's free faces can set its gap. The melt's height is fixed by an assumed volume for each oxide, which the added thickness mostly repeats.", "note": "This is one small glass. Its step scatters from glass to glass by 0.6 to 1.2 V, depending on the layer, so only the mean of many is a prediction. A state's shares are as the DFT code divides it among the atoms, and another division would give other shares.", "zero_of_the_shifts": "The blank only adds HfO₂ to HfO₂, which should shift nothing, yet its vacuum step lies 0.26 ± 0.05 V from that of the stack with no layer, for an unknown cause. So the zero of these shifts is unsure by about that much, and those from the blank were mostly more negative than the measured ones.", "threshold_shift_of_all_cells_V": {"mean": -0.883, "standard_error": 0.09, "cells": 110, "mean_from_the_stack_with_no_layer": -0.602}, "r2SCAN": {"vacuum_step_hafnia_less_silica_eV": -2.073, "slab_gap_eV": 0.632, "highest_filled_state_shares": {"O": 0.95, "Si": 0.04, "Hf": 0.0, "Tc": 0.0, "Sr": 0.01}, "lowest_empty_state_shares": {"O": 0.47, "Si": 0.0, "Hf": 0.01, "Tc": 0.5, "Sr": 0.01}, "threshold_shift_V": 0.383, "largest_force_left_eV_per_angstrom": 0.112, "dopants": {"Sr": {"effective_coordination_number": 4.92, "oxygen_bond_angstrom": 2.511, "share_of_its_oxygens_on_Si": 0.73, "share_of_its_oxygens_on_Hf": 0.23}, "Tc": {"effective_coordination_number": 3.98, "oxygen_bond_angstrom": 1.725, "share_of_its_oxygens_on_Si": 0.0, "share_of_its_oxygens_on_Hf": 0.38}}, "Si_O_Si_bridges": 42, "oxygens_on_one_Si": 12, "O_O_bonds": 0}, "structure_from_the_learned_potentials": {"cell_angstrom": [10.5, 10.5, 30.0], "elements": "O O O O O O O O O Si O O Si Si O Si Si Si O O O O O O O Si O O O O O Si O O O O O O O O O O Si Si Si O Si O O O Si O O O Si Si O O Si Si Si O Si O Si Si O O Si O Si Si O Hf O O O O O O O Hf Hf O O O Hf Hf O Hf O O O Hf Hf O Hf O O O Hf O O O O O O Hf O O O O Hf O O Hf O Hf Hf O O O O Hf O Hf O O O O O Hf O Hf Hf O Hf Hf O Hf O Hf O O O O O O Tc Sr O Sr Sr O O Tc Sr O Sr O O O Sr O O", "tags": "100100010010101110101101110110001101111000110010000000101110111110110000222121121221112121122211111112121211212221111122122112111222221221222122111111111111111111111", "positions_angstrom": [[2.595, 2.249, 10.264], [7.977, 2.748, 6.911], [0.426, 9.484, 7.494], [0.873, 0.335, 10.219], [2.584, 2.646, 5.784], [4.185, 0.449, 6.245], [9.515, 9.741, 5.307], [1.682, 5.772, 9.962], [2.039, 4.202, 7.81], [7.746, 1.691, 8.107], [9.951, 9.473, 12.154], [6.371, 1.012, 7.65], [2.254, 0.868, 9.52], [0.568, 9.525, 5.867], [1.702, 4.011, 19.097], [5.276, 4.953, 9.738], [1.687, 6.756, 11.293], [9.56, 9.828, 8.282], [5.546, 0.666, 10.239], [1.297, 8.131, 5.37], [8.464, 5.955, 10.288], [3.268, 10.152, 9.69], [8.597, 4.931, 5.67], [7.715, 7.955, 11.733], [7.578, 2.177, 9.642], [3.576, 0.37, 13.565], [0.085, 3.268, 6.282], [7.566, 5.466, 12.732], [0.486, 9.694, 17.119], [8.351, 9.051, 7.526], [9.152, 0.88, 8.111], [5.559, 10.349, 6.903], [2.775, 3.99, 12.389], [1.389, 8.278, 10.763], [2.138, 6.81, 7.546], [9.617, 9.076, 9.683], [7.826, 10.488, 11.092], [6.92, 2.157, 12.237], [0.626, 6.293, 12.353], [9.245, 4.48, 8.254], [2.243, 1.184, 7.936], [7.773, 6.522, 7.621], [7.367, 6.409, 11.477], [4.25, 8.196, 12.139], [9.147, 3.828, 6.746], [1.614, 5.299, 5.487], [3.438, 2.869, 11.506], [8.038, 7.598, 5.284], [1.598, 0.23, 5.534], [6.657, 4.666, 8.881], [1.607, 3.85, 6.292], [4.051, 5.562, 8.804], [10.165, 6.702, 6.65], [6.602, 9.758, 5.763], [6.908, 1.324, 10.891], [1.216, 6.734, 6.211], [2.222, 0.398, 14.459], [5.184, 7.581, 13.291], [4.837, 9.808, 9.692], [2.69, 1.112, 6.367], [10.035, 0.575, 17.164], [3.238, 6.929, 11.818], [8.253, 9.403, 12.188], [5.033, 8.613, 10.759], [0.283, 9.41, 10.741], [8.066, 5.465, 8.802], [4.732, 3.711, 10.685], [7.887, 9.749, 13.707], [8.619, 6.443, 6.248], [5.19, 9.317, 8.135], [2.451, 5.576, 8.558], [8.099, 9.102, 5.914], [5.536, 3.953, 22.898], [4.066, 7.454, 24.286], [2.771, 2.206, 24.661], [4.137, 9.027, 20.356], [5.213, 9.203, 24.711], [6.908, 5.686, 21.029], [4.454, 3.851, 18.976], [8.066, 3.955, 22.708], [6.905, 0.504, 19.069], [6.653, 5.703, 23.189], [1.402, 2.206, 23.186], [1.718, 2.247, 21.008], [1.681, 7.47, 19.034], [1.65, 9.184, 21.045], [1.403, 9.205, 23.183], [0.318, 5.728, 19.327], [10.464, 2.203, 24.712], [3.05, 0.469, 20.582], [6.64, 7.444, 19.102], [2.772, 9.208, 24.658], [2.77, 5.709, 24.66], [4.066, 0.453, 24.288], [8.377, 3.931, 20.602], [6.95, 2.186, 21.069], [3.055, 3.959, 20.555], [4.363, 0.635, 18.985], [3.167, 3.521, 16.513], [9.712, 3.996, 19.042], [5.656, 9.371, 19.037], [2.816, 7.455, 22.701], [7.945, 5.839, 16.638], [5.211, 5.702, 24.711], [9.409, 5.75, 20.813], [8.021, 5.706, 24.665], [9.472, 2.139, 20.72], [5.662, 2.193, 19.455], [0.286, 3.956, 22.899], [6.942, 9.225, 21.017], [0.287, 7.456, 22.898], [10.465, 9.205, 24.711], [9.317, 7.455, 24.291], [5.639, 2.369, 17.199], [9.619, 7.464, 18.982], [5.798, 5.57, 19.298], [9.462, 9.247, 20.718], [0.396, 9.147, 19.231], [4.065, 3.952, 24.289], [8.066, 0.455, 22.707], [9.545, 0.412, 18.77], [8.023, 2.207, 24.666], [8.068, 7.454, 22.707], [0.467, 2.342, 19.273], [1.644, 5.706, 21.034], [6.654, 2.205, 23.191], [0.481, 1.894, 17.287], [1.661, 0.432, 19.178], [4.217, 2.234, 20.903], [2.816, 0.455, 22.702], [5.538, 0.455, 22.899], [9.319, 0.453, 24.29], [0.288, 0.455, 22.895], [1.401, 5.706, 23.185], [2.876, 7.475, 20.637], [5.213, 2.204, 24.716], [6.654, 9.204, 23.188], [8.29, 0.431, 20.569], [5.54, 7.454, 22.898], [9.316, 3.954, 24.293], [8.022, 9.207, 24.664], [8.225, 7.512, 20.541], [2.814, 3.955, 22.704], [10.463, 5.705, 24.714], [5.051, 9.097, 17.247], [5.424, 3.84, 15.03], [9.667, 7.274, 15.051], [3.854, 1.607, 12.491], [9.476, 5.807, 15.913], [4.835, 5.167, 12.976], [9.004, 0.578, 15.96], [9.77, 4.495, 12.254], [0.048, 9.624, 14.541], [3.444, 9.499, 12.656], [5.868, 6.076, 10.816], [4.813, 3.827, 16.648], [3.087, 0.31, 16.768], [4.851, 0.261, 14.598], [7.004, 1.494, 14.49], [4.166, 5.891, 20.424], [0.219, 5.682, 17.123], [5.221, 5.471, 17.178], [6.172, 8.606, 15.138], [6.97, 3.913, 19.138], [9.563, 4.466, 14.846]]}, "structure_after_r2SCAN": {"cell_angstrom": [10.5, 10.5, 30.0], "elements": "O O O O O O O O O Si O O Si Si O Si Si Si O O O O O O O Si O O O O O Si O O O O O O O O O O Si Si Si O Si O O O Si O O O Si Si O O Si Si Si O Si O Si Si O O Si O Si Si O Hf O O O O O O O Hf Hf O O O Hf Hf O Hf O O O Hf Hf O Hf O O O Hf O O O O O O Hf O O O O Hf O O Hf O Hf Hf O O O O Hf O Hf O O O O O Hf O Hf Hf O Hf Hf O Hf O Hf O O O O O O Tc Sr O Sr Sr O O Tc Sr O Sr O O O Sr O O", "tags": "100100010010101110101101110110001101111000110010000000101110111110110000222121121221112121122211111112121211212221111122122112111222221221222122111111111111111111111", "positions_angstrom": [[2.588, 2.34, 10.233], [7.977, 2.748, 6.911], [0.426, 9.484, 7.494], [0.916, 0.378, 10.234], [2.584, 2.646, 5.784], [4.185, 0.449, 6.245], [9.515, 9.741, 5.307], [1.698, 5.771, 9.975], [2.039, 4.202, 7.81], [7.746, 1.691, 8.107], [10.069, 9.451, 12.143], [6.371, 1.012, 7.65], [2.283, 0.932, 9.52], [0.568, 9.525, 5.867], [2.081, 4.444, 18.891], [5.296, 4.998, 9.727], [1.726, 6.818, 11.254], [9.56, 9.828, 8.282], [5.693, 0.608, 10.269], [1.297, 8.131, 5.37], [8.49, 6.004, 10.261], [3.351, 10.277, 9.741], [8.597, 4.931, 5.67], [7.74, 8.041, 11.707], [7.602, 2.213, 9.63], [3.718, 0.48, 13.48], [0.085, 3.268, 6.282], [7.674, 5.548, 12.716], [0.812, 10.108, 16.966], [8.351, 9.051, 7.526], [9.152, 0.88, 8.111], [5.559, 10.349, 6.903], [2.783, 4.032, 12.367], [1.484, 8.32, 10.647], [2.138, 6.81, 7.546], [9.65, 9.092, 9.689], [8.015, 10.608, 11.16], [6.954, 2.237, 12.223], [0.645, 6.436, 12.322], [9.245, 4.48, 8.254], [2.243, 1.184, 7.936], [7.773, 6.522, 7.621], [7.423, 6.474, 11.463], [4.282, 8.237, 12.124], [9.147, 3.828, 6.746], [1.614, 5.299, 5.487], [3.464, 2.942, 11.458], [8.038, 7.598, 5.284], [1.598, 0.23, 5.534], [6.657, 4.666, 8.881], [1.607, 3.85, 6.292], [4.051, 5.562, 8.804], [10.165, 6.702, 6.65], [6.602, 9.758, 5.763], [7.001, 1.363, 10.905], [1.216, 6.734, 6.211], [2.39, 0.6, 14.395], [5.225, 7.621, 13.266], [4.888, 9.83, 9.689], [2.69, 1.112, 6.367], [10.368, 0.995, 16.982], [3.259, 6.978, 11.826], [8.377, 9.444, 12.2], [5.037, 8.607, 10.727], [0.353, 9.427, 10.701], [8.066, 5.465, 8.802], [4.755, 3.767, 10.678], [8.033, 9.805, 13.725], [8.619, 6.443, 6.248], [5.19, 9.317, 8.135], [2.451, 5.576, 8.558], [8.099, 9.102, 5.914], [5.913, 4.407, 22.701], [4.443, 7.907, 24.088], [3.148, 2.66, 24.463], [4.507, 9.466, 20.205], [5.59, 9.657, 24.514], [7.276, 6.133, 20.831], [4.831, 4.3, 18.732], [8.442, 4.408, 22.511], [7.271, 0.948, 18.866], [7.03, 6.157, 22.992], [1.779, 2.66, 22.988], [2.086, 2.695, 20.807], [2.051, 7.922, 18.841], [2.016, 9.636, 20.85], [1.78, 9.659, 22.986], [0.692, 6.176, 19.132], [10.841, 2.657, 24.515], [3.404, 0.924, 20.39], [7.039, 7.885, 18.903], [3.148, 9.662, 24.461], [3.146, 6.163, 24.462], [4.443, 0.907, 24.091], [8.744, 4.378, 20.404], [7.321, 2.633, 20.871], [3.422, 4.418, 20.344], [4.731, 1.058, 18.827], [3.548, 4.061, 16.267], [10.083, 4.446, 18.859], [6.016, 9.81, 18.887], [3.193, 7.909, 22.504], [8.359, 5.969, 16.543], [5.588, 6.156, 24.514], [9.782, 6.198, 20.623], [8.397, 6.16, 24.468], [9.841, 2.582, 20.523], [6.03, 2.628, 19.261], [0.663, 4.409, 22.702], [7.306, 9.674, 20.822], [0.664, 7.909, 22.701], [10.841, 9.659, 24.514], [9.694, 7.908, 24.094], [5.936, 2.738, 17.044], [9.987, 7.902, 18.793], [6.183, 6.031, 19.095], [9.824, 9.692, 20.535], [0.752, 9.584, 19.048], [4.442, 4.406, 24.092], [8.443, 0.908, 22.509], [9.897, 0.849, 18.593], [8.399, 2.66, 24.469], [8.444, 7.907, 22.51], [0.824, 2.785, 19.07], [2.019, 6.152, 20.835], [7.03, 2.659, 22.994], [0.795, 2.324, 17.093], [2.027, 0.875, 18.98], [4.583, 2.708, 20.699], [3.193, 0.909, 22.505], [5.915, 0.909, 22.702], [9.696, 0.907, 24.092], [0.664, 0.908, 22.698], [1.778, 6.16, 22.988], [3.245, 7.924, 20.442], [5.59, 2.658, 24.518], [7.031, 9.658, 22.991], [8.653, 0.881, 20.369], [5.917, 7.908, 22.701], [9.693, 4.408, 24.095], [8.399, 9.661, 24.467], [8.6, 7.955, 20.347], [3.19, 4.409, 22.507], [10.84, 6.159, 24.516], [5.331, 9.429, 17.15], [5.883, 4.184, 14.928], [9.92, 7.526, 14.904], [3.961, 1.676, 12.38], [9.861, 6.051, 15.765], [4.842, 5.22, 12.921], [9.316, 0.952, 15.798], [9.905, 4.573, 12.141], [0.266, 9.854, 14.46], [3.516, 9.562, 12.657], [5.915, 6.111, 10.811], [5.197, 4.261, 16.506], [3.4, 0.605, 16.621], [5.007, 0.381, 14.494], [7.182, 1.605, 14.457], [4.53, 6.344, 20.187], [0.653, 6.066, 16.94], [5.604, 5.931, 16.977], [6.284, 8.669, 15.049], [7.335, 4.36, 18.944], [10.021, 4.72, 14.706]]}, "run_times": ["melt and quench of 2 cells with the learned potential PET-MAD, 64 runs (165 atoms): 2,570 to 5,866 s each on 4 vCPUs (AMD EPYC, Intel Xeon).", "r²SCAN relaxation, 127 runs (165 atoms): 171 to 1,228 s each on 16 vCPUs (AMD EPYC, Intel Xeon).", "HSE06 single point, 4 runs (165 atoms): 699 to 2,235 s each on 16 vCPUs (AMD EPYC, Intel Xeon)."]}